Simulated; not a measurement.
{"formula": "K2PaCl4F2", "space_group": "C2/m", "property": "magnetic ground state among collinear orders", "method": {"name": "r²SCAN+rVV10", "program": "dft", "known_error": "On compounds of Ce, Yb and the actinides in our tests, it told rightly whether a magnet has a net moment or is an antiferromagnet in 29 of 41, and gave moments to 30 of 43 that have no magnetic order. Its competing phases and elements may have used any of our builds. Put on one zero, their energies agreed within 0.13 meV per atom in nine of ten, but about one magnetic run in fifty ended in another state."}, "notes": ["The moments are spins alone, and a site's is that within a sphere whose radius is about 0.4 of its atom's shortest bond.", "The values with spin–orbit coupling rest on a further run, with no atom moved and the spins started along c. All the others leave it out.", "Few compounds of Pa have been made, so a missing competing phase is likelier than usual.", "A partly filled 5f shell has several states in r²SCAN, and a calculation can end in one that is up to 0.1 eV per atom above the lowest, with another gap and another ranking of the magnetic orders.", "The moments on protactinium are the spins alone, without the orbital moment, which opposes the spin and is usually as large or larger. The real moments on protactinium, and their order, may be quite different, or they may vanish.", "r²SCAN puts the filled 5f levels of protactinium too high and the empty ones too low, so the real gap may be much wider than r²SCAN's, as it was by 1.5 to 2 eV in our tests of three dioxides.", "With spin–orbit coupling a gap in r²SCAN+rVV10 is usually too narrow, so it needn't be nearer the real one than the gap without."], "caution": "Some of these results are doubtful; see the notes after them.", "values": {"magnetic_order": "ferromagnetic", "kind_of_order_is_decided_in_this_method": false, "net_moment_μB_per_formula_unit": 1.0, "magnetisation_T": 0.052, "site_moments_μB": {"Pa": 0.76}, "with_spin_orbit": {"sizes_of_spin_moments_μB": {"Pa": 0.71}, "net_spin_moment_μB_per_formula_unit": 0.94}, "without_it_on_the_same_k_points": {"sizes_of_spin_moments_μB": {"Pa": 0.76}, "net_spin_moment_μB_per_formula_unit": 1.0}}, "structure": {"cell": {"a": 11.266, "b": 7.495, "c": 5.392, "beta": 99.83}, "sites": [["K", "4i", 0.3339, 0, 0.6827], ["Pa", "2a", 0, 0, 0], ["Cl", "8j", 0.1097, 0.2634, 0.7868], ["F", "4i", 0.146, 0, 0.3034]], "relaxed_in": "r²SCAN+rVV10", "starting_structure": "a calculated one from the Alexandria database"}, "ground_state": {"method": "r²SCAN+rVV10", "program": "dft", "energy_above_hull_meV_per_atom": 31}, "notes_on_the_results": {"notes": ["The lowest orders that were compared lie within 1 meV per magnetic atom of each other, so in this method the crystal would order only below about 10 K, if at all, unless other pairs of spins couple more strongly.", "The magnetic order is undecided, since the lowest states are too close to rank with confidence. One of them has opposed spins and no net moment, and the values are for another.", "This is the lowest state found from seven collinear starts. With the full k-points, and relaxed only where that promised a gain, the best other state, in which the share of Pa–Pa pairs that are opposed is none at 5.39 Å and half at 6.77 Å, lies within 0.1 meV per Pa of it. The gap depends on the order: in r²SCAN+rVV10 and on the same k-points, another state, with opposed spins and no net moment, has a gap that is 0.06 eV wider."]}}